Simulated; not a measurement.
{"material": "amorphous SiO₂/largely crystalline HfO₂ with an oxide layer of 50% La and 50% Na", "family": "dipole layers between amorphous silica and largely crystalline hafnia", "design": {"dopant": "Na", "codopant": "La", "share": 50}, "added_cations_1e14_per_cm2": {"La": 3.63, "Na": 3.63}, "method": "Learned potentials made this structure. NEP89 quenched the two films, and PET-MAD relaxed them, and then, with every mass set to 25 u, melted the middle of the stack at 5000 K, held it at 3200 K for 4.5 ps, cooled it to 1400 K in 9 ps and then to 100 K, and relaxed it. r²SCAN at 500 eV (PAW, Γ point, dipole correction) then relaxed it for up to 12 steps, towards 0.12 eV/Å. Atoms tagged 0 stayed where the potentials put them, and those tagged 2 moved as one body. The undoped stacks' and crystalline oxides' values were calculated beforehand in the DFT code, with the same PAW files. A threshold shift is the vacuum step of a blank, which is the same stack with a layer of HfO₂, less this stack's.", "check_against_measurements": "This method missed its check: for six elements, differences between mean shifts were 0.32 V off, where 0.25 was allowed and predicting no change gives 0.44. That supports a large change's direction, and not its size. The other quantities are unchecked. No measured shift was compared for Na.", "limits": "There is no silicon channel, gate metal or fixed charge, and the layer was put at the interface by hand. The potentials have no explicit long-range electrostatics. PET-MAD's energies favour large dipoles more than r²SCAN's do, so it probably exaggerates differences between layers. The slab's free faces can set its gap. The melt's height is fixed by an assumed volume for each oxide, which the added thickness mostly repeats.", "note": "This is one small glass. Its step scatters from glass to glass by 0.6 to 1.2 V, depending on the layer, so only the mean of many is a prediction. A state's shares are as the DFT code divides it among the atoms, and another division would give other shares.", "zero_of_the_shifts": "The blank only adds HfO₂ to HfO₂, which should shift nothing, yet its vacuum step lies 0.26 ± 0.05 V from that of the stack with no layer, for an unknown cause. So the zero of these shifts is unsure by about that much, and those from the blank were mostly more negative than the measured ones.", "threshold_shift_of_all_cells_V": {"mean": -1.167, "standard_error": 0.083, "cells": 125, "mean_from_the_stack_with_no_layer": -0.897}, "r2SCAN": {"vacuum_step_hafnia_less_silica_eV": -0.625, "slab_gap_eV": 3.488, "highest_filled_state_shares": {"O": 0.95, "Si": 0.03, "Hf": 0.0, "La": 0.0, "Na": 0.01}, "lowest_empty_state_shares": {"O": 0.41, "Si": 0.01, "Hf": 0.56, "La": 0.02, "Na": 0.01}, "threshold_shift_V": -0.757, "largest_force_left_eV_per_angstrom": 0.173, "dopants": {"La": {"effective_coordination_number": 4.92, "oxygen_bond_angstrom": 2.406, "share_of_its_oxygens_on_Si": 0.59, "share_of_its_oxygens_on_Hf": 0.47}, "Na": {"effective_coordination_number": 4.17, "oxygen_bond_angstrom": 2.35, "share_of_its_oxygens_on_Si": 0.5, "share_of_its_oxygens_on_Hf": 0.56}}, "Si_O_Si_bridges": 39, "oxygens_on_one_Si": 18, "O_O_bonds": 0}, "structure_from_the_learned_potentials": {"cell_angstrom": [10.5, 10.5, 29.0], "elements": "O O O O O O O O Si O Si O O O Si O Si O O Si O Si O O Si Si Si O O O Si O O O Si O Si O O O Si O O O O O O O O Si Si Si Si O Si O O O O Si O O Si O Si O Si O O O Si Si Hf O O Hf Hf O O O O Hf O O O O O Hf O Hf O O O O Hf O O Hf O Hf O Hf O O O O O O Hf O O O O Hf Hf Hf O Hf O O Hf O O O Hf O Hf O O O Hf Hf O O Hf O Hf O O O Hf O Hf O O O La Na La O La O O O O Na La Na Na O", "tags": "0010101011011011001010000001111001010101011010001010001011110011101010112121222212122121111211212112121222112222121121221121221221221121111212111111111111111111", "positions_angstrom": [[5.346, 7.885, 5.573], [6.791, 5.822, 5.974], [8.075, 0.986, 13.423], [0.037, 2.566, 6.789], [4.068, 0.211, 11.347], [3.437, 4.273, 8.208], [8.758, 5.304, 12.649], [1.665, 0.792, 5.821], [3.962, 6.746, 12.755], [3.659, 2.223, 14.879], [1.586, 2.216, 6.583], [7.175, 4.68, 9.905], [1.979, 3.444, 10.212], [2.336, 8.826, 7.32], [7.777, 0.633, 9.603], [3.006, 6.408, 11.411], [7.77, 0.373, 6.422], [4.191, 5.452, 5.95], [8.983, 7.151, 16.182], [1.474, 7.513, 7.796], [6.247, 0.592, 10.147], [8.383, 5.905, 6.243], [7.542, 0.557, 8.018], [5.347, 9.317, 7.77], [9.937, 8.491, 6.033], [5.214, 8.133, 8.884], [2.143, 9.734, 5.958], [5.614, 2.612, 11.727], [1.968, 8.853, 11.305], [3.974, 8.487, 9.836], [1.524, 2.921, 11.794], [5.153, 6.782, 7.969], [8.458, 3.424, 8.109], [2.589, 3.791, 12.713], [2.932, 2.97, 9.023], [3.212, 6.298, 14.113], [5.375, 6.476, 6.372], [8.433, 9.712, 10.116], [8.534, 5.994, 7.868], [1.546, 7.147, 9.352], [9.028, 3.075, 6.611], [7.371, 9.438, 14.901], [9.653, 5.183, 10.081], [8.937, 9.77, 6.123], [0.439, 6.692, 11.776], [9.098, 7.178, 5.497], [3.725, 9.862, 5.518], [1.899, 6.135, 7.016], [8.696, 1.739, 10.255], [8.52, 4.809, 8.979], [7.564, 8.601, 10.926], [2.922, 4.879, 6.777], [5.168, 9.394, 6.141], [10.449, 7.977, 7.488], [6.98, 10.293, 13.565], [0.84, 8.941, 5.254], [6.432, 7.988, 9.923], [6.207, 2.802, 15.32], [0.003, 3.297, 12.127], [5.048, 1.426, 10.803], [6.382, 10.398, 5.708], [2.355, 1.893, 7.97], [1.683, 7.25, 10.948], [4.284, 2.308, 9.63], [10.148, 0.165, 18.088], [8.192, 1.866, 5.914], [3.591, 9.176, 11.259], [2.261, 3.598, 5.986], [1.715, 1.353, 11.894], [8.988, 4.465, 5.759], [9.446, 6.084, 11.462], [5.144, 1.604, 15.114], [3.959, 2.389, 23.32], [1.846, 2.869, 17.818], [2.67, 4.142, 23.69], [7.223, 8.148, 16.391], [1.293, 4.14, 22.221], [0.171, 9.391, 21.924], [7.951, 5.884, 21.73], [7.946, 9.386, 21.729], [9.368, 0.437, 19.526], [3.956, 9.389, 23.321], [6.901, 6.03, 17.959], [5.424, 5.89, 21.923], [5.11, 7.639, 23.742], [6.886, 4.06, 20.035], [2.697, 9.389, 21.738], [8.064, 5.835, 19.503], [0.686, 5.798, 17.978], [3.447, 6.957, 16.202], [3.894, 4.991, 16.234], [7.915, 7.638, 23.682], [0.944, 9.643, 18.143], [6.909, 7.589, 20.187], [1.293, 7.642, 22.222], [1.335, 4.122, 20.163], [2.665, 0.639, 23.692], [2.381, 9.448, 19.608], [6.765, 9.22, 18.048], [3.961, 5.889, 23.318], [10.124, 1.605, 17.383], [6.544, 4.14, 22.216], [1.776, 0.774, 20.082], [10.356, 7.642, 23.746], [5.112, 4.139, 23.743], [2.667, 7.642, 23.694], [9.155, 3.686, 16.008], [5.229, 0.647, 16.422], [9.204, 9.389, 23.313], [2.701, 5.893, 21.737], [0.174, 2.391, 21.924], [5.42, 9.391, 21.926], [3.75, 4.537, 19.289], [9.206, 2.39, 23.314], [5.547, 0.498, 18.38], [2.874, 4.107, 14.671], [5.107, 0.64, 23.745], [2.699, 2.675, 19.541], [7.914, 0.642, 23.678], [10.354, 0.64, 23.742], [0.199, 3.833, 17.288], [5.318, 7.65, 16.089], [7.917, 4.142, 23.691], [9.244, 7.552, 19.122], [6.537, 0.641, 22.213], [7.948, 2.398, 21.73], [8.076, 9.184, 19.609], [0.176, 5.892, 21.929], [10.358, 4.138, 23.744], [9.214, 4.034, 18.942], [1.291, 0.64, 22.22], [9.206, 5.888, 23.316], [9.177, 9.581, 17.312], [6.948, 9.277, 12.273], [6.54, 7.641, 22.212], [5.524, 0.543, 13.866], [2.221, 5.836, 19.468], [6.805, 0.536, 20.078], [4.169, 9.669, 18.954], [2.699, 2.387, 21.739], [0.025, 7.693, 17.293], [5.421, 2.391, 21.925], [8.168, 2.432, 19.608], [1.528, 7.674, 20.134], [3.246, 7.043, 18.184], [4.483, 2.071, 18.861], [5.077, 4.685, 10.658], [9.77, 5.46, 14.637], [8.29, 3.078, 12.083], [1.572, 7.74, 16.071], [8.268, 1.733, 15.821], [1.168, 4.283, 15.491], [8.588, 7.426, 11.192], [4.143, 8.39, 12.586], [7.119, 2.063, 17.981], [10.474, 0.289, 11.104], [5.489, 4.065, 17.745], [2.964, 0.57, 13.475], [5.234, 7.611, 18.821], [5.293, 5.921, 12.47]]}, "structure_after_r2SCAN": {"cell_angstrom": [10.5, 10.5, 29.0], "elements": "O O O O O O O O Si O Si O O O Si O Si O O Si O Si O O Si Si Si O O O Si O O O Si O Si O O O Si O O O O O O O O Si Si Si Si O Si O O O O Si O O Si O Si O Si O O O Si Si Hf O O Hf Hf O O O O Hf O O O O O Hf O Hf O O O O Hf O O Hf O Hf O Hf O O O O O O Hf O O O O Hf Hf Hf O Hf O O Hf O O O Hf O Hf O O O Hf Hf O O Hf O Hf O O O Hf O Hf O O O La Na La O La O O O O Na La Na Na O", "tags": "0010101011011011001010000001111001010101011010001010001011110011101010112121222212122121111211212112121222112222121121221121221221221121111212111111111111111111", "positions_angstrom": [[5.346, 7.885, 5.573], [6.791, 5.822, 5.974], [8.74, 0.72, 13.122], [0.037, 2.566, 6.789], [4.062, 0.293, 11.357], [3.437, 4.273, 8.208], [8.802, 5.396, 12.568], [1.665, 0.792, 5.821], [4.226, 6.833, 12.603], [4.507, 2.289, 14.616], [1.586, 2.216, 6.583], [7.194, 4.725, 9.898], [1.993, 3.386, 10.237], [2.336, 8.826, 7.32], [7.804, 0.637, 9.603], [3.133, 6.456, 11.391], [7.77, 0.373, 6.422], [4.191, 5.452, 5.95], [9.874, 7.123, 15.926], [1.474, 7.513, 7.796], [6.27, 0.521, 10.159], [8.383, 5.905, 6.243], [7.542, 0.557, 8.018], [5.347, 9.317, 7.77], [9.937, 8.491, 6.033], [5.214, 8.133, 8.884], [2.143, 9.734, 5.958], [5.711, 2.621, 11.664], [2.025, 8.856, 11.343], [4.002, 8.545, 9.837], [1.661, 2.981, 11.89], [5.153, 6.782, 7.969], [8.458, 3.424, 8.109], [2.956, 3.776, 12.585], [2.932, 2.97, 9.023], [3.713, 6.263, 14.017], [5.375, 6.476, 6.372], [8.527, 9.719, 9.999], [8.534, 5.994, 7.868], [1.601, 7.162, 9.352], [9.028, 3.075, 6.611], [8.069, 9.332, 14.75], [9.74, 5.015, 10.032], [8.937, 9.77, 6.123], [0.555, 6.613, 11.747], [9.098, 7.178, 5.497], [3.725, 9.862, 5.518], [1.899, 6.135, 7.016], [8.643, 1.782, 10.298], [8.52, 4.809, 8.979], [7.761, 8.492, 10.732], [2.922, 4.879, 6.777], [5.168, 9.394, 6.141], [10.449, 7.977, 7.488], [7.6, 10.098, 13.388], [0.84, 8.941, 5.254], [6.49, 7.995, 9.848], [7.186, 2.736, 14.451], [0.216, 3.532, 12.328], [5.108, 1.432, 10.774], [6.382, 10.398, 5.708], [2.355, 1.893, 7.97], [1.776, 7.263, 10.948], [4.31, 2.295, 9.596], [11.012, 0.166, 17.838], [8.192, 1.866, 5.914], [3.629, 9.248, 11.257], [2.261, 3.598, 5.986], [1.735, 1.414, 12.117], [8.988, 4.465, 5.759], [9.572, 6.024, 11.34], [5.998, 1.649, 14.675], [4.85, 2.403, 23.092], [2.68, 2.865, 17.607], [3.561, 4.156, 23.462], [8.058, 8.018, 16.219], [2.185, 4.155, 21.993], [1.062, 9.405, 21.696], [8.842, 5.898, 21.502], [8.837, 9.4, 21.501], [10.222, 0.469, 19.265], [4.847, 9.403, 23.093], [7.786, 6.109, 17.712], [6.316, 5.904, 21.695], [6.001, 7.653, 23.514], [7.746, 4.103, 19.802], [3.589, 9.403, 21.51], [8.93, 5.879, 19.28], [1.54, 5.798, 17.753], [4.278, 6.935, 16.017], [4.728, 4.96, 15.999], [8.807, 7.652, 23.454], [1.793, 9.645, 17.951], [7.773, 7.61, 19.951], [2.184, 7.656, 21.994], [2.188, 4.119, 19.941], [3.556, 0.653, 23.464], [3.256, 9.471, 19.37], [7.63, 9.246, 17.795], [4.852, 5.903, 23.09], [11.015, 1.581, 17.089], [7.436, 4.155, 21.988], [2.638, 0.78, 19.864], [11.247, 7.656, 23.518], [6.003, 4.154, 23.515], [3.559, 7.656, 23.466], [9.908, 3.595, 15.832], [6.284, 0.948, 16.127], [10.095, 9.403, 23.085], [3.592, 5.907, 21.509], [1.065, 2.405, 21.696], [6.311, 9.405, 21.698], [4.599, 4.517, 19.119], [10.097, 2.404, 23.086], [6.432, 0.556, 18.091], [3.597, 4.125, 14.47], [5.998, 0.654, 23.517], [3.543, 2.663, 19.315], [8.805, 0.656, 23.45], [11.246, 0.654, 23.514], [0.987, 3.791, 17.074], [6.126, 7.613, 15.904], [8.808, 4.156, 23.463], [10.101, 7.579, 18.889], [7.428, 0.655, 21.985], [8.839, 2.412, 21.502], [8.926, 9.22, 19.373], [1.068, 5.906, 21.701], [11.25, 4.153, 23.516], [10.07, 4.059, 18.739], [2.182, 0.655, 21.992], [10.097, 5.902, 23.088], [10.042, 9.594, 17.054], [7.348, 8.995, 12.211], [7.431, 7.655, 21.984], [6.158, 0.383, 13.613], [3.052, 5.838, 19.249], [7.658, 0.557, 19.82], [5.004, 9.739, 18.615], [3.59, 2.401, 21.51], [0.881, 7.684, 17.053], [6.313, 2.405, 21.697], [9.022, 2.459, 19.384], [2.418, 7.686, 19.902], [4.157, 6.973, 17.991], [5.34, 2.082, 18.63], [5.085, 4.651, 10.558], [10.477, 5.199, 14.209], [8.351, 3.125, 12.184], [2.469, 7.858, 15.925], [9.08, 1.612, 15.564], [1.924, 4.251, 15.32], [8.823, 7.321, 10.743], [4.286, 8.475, 12.539], [7.993, 2.13, 17.745], [10.404, 0.344, 11.426], [6.285, 4.125, 17.614], [3.214, 0.721, 13.578], [6.087, 7.702, 18.584], [5.552, 6.073, 12.182]]}, "run_times": ["melt and quench of 2 cells with the learned potential PET-MAD, 64 runs (160 atoms): 2,275 to 6,032 s each on 4 vCPUs (AMD EPYC, Intel Xeon).", "r²SCAN relaxation, 125 runs (160 atoms): 146 to 963 s each on 16 vCPUs (AMD EPYC, Intel Xeon).", "HSE06 single point, 4 runs (160 atoms): 442 to 851 s each on 16 vCPUs (AMD EPYC, Intel Xeon)."]}